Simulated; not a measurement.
{"formula": "BaFeF4", "space_group": "Cmc2_1", "property": "relaxed structure and ground state", "method": {"name": "PBE", "program": "dft", "in_general": "The crystal is relaxed with density functional theory in a plane-wave PAW code, using PBE, a GGA functional, with spin. DFT starts from a learned potential's guess (PET-MAD or PET-OMat) where that lies near the starting structure, and from the starting structure too where the guess goes far. A few collinear magnetic orders are tried wherever a moment survives, and the relaxation keeps the starting symmetry unless such an order lowers it. All this is at 0 K, for perfectly ordered crystals, without zero-point energy, spin–orbit coupling, a Hubbard U or long-range dispersion forces."}, "structure": {"cell": {"a": 4.323, "b": 15.161, "c": 5.793}, "sites": [["Ba", "4a", 0, 0.1524, 0], ["Fe", "4a", 0, 0.4133, 0.0376], ["F", "4a", 0, 0.085, 0.5476], ["F", "4a", 0, 0.3038, 0.2367], ["F", "4a", 0, 0.3273, 0.763], ["F", "4a", 0, 0.4692, 0.3931]], "relaxed_in": "PBE", "starting_structure": "a measured one from the Crystallography Open Database", "before_relaxation": {"space_group": "Cmc2_1", "cell": {"a": 4.24, "b": 14.873, "c": 5.834}, "sites": [["Ba", "4a", 0, 0.1508, 0], ["Fe", "4a", 0, 0.4135, 0.0412], ["F", "4a", 0, 0.0799, 0.5474], ["F", "4a", 0, 0.3011, 0.239], ["F", "4a", 0, 0.331, 0.7636], ["F", "4a", 0, 0.4689, 0.3755]]}}, "values": {"volume_Å3_per_atom": 15.82, "density_g_per_cm3": 4.71, "formation_energy_eV_per_atom": -2.897, "band_gap_eV": 0.54, "least_direct_gap_eV": 0.54, "magnetic_order": "antiferromagnetic", "net_spin_moment_μB_per_formula_unit": 0.0, "largest_atomic_spin_moment_μB": 3.29}, "measured": ["Measured at an unlisted temperature: a = 4.240 Å, b = 14.873 Å and c = 5.834 Å (Averdunk and Hoppe, Zeitschrift für anorganische und allgemeine Chemie 559, 111, 1988; COD 1539611). The relaxed volume is 3.2% larger. In the measured cell, the relaxed fractional coordinates put every atom within 0.10 Å of its measured place."], "notes_on_the_results": {"notes": ["Relaxed BaFeF₄: space group Cmc2_1, 12 atoms in the primitive cell, 15.82 Å³ per atom, 4.71 g/cm³", "Neighbours: Ba has 11 F at 2.66 to 3.61 Å and 2 Fe at 3.58 Å [2 more F at 4.19 Å]. Fe has 6 F at 1.97 to 2.23 Å [FeF₆ octahedron, uneven bonds, angles 78 to 104°]. F1 has 2 Fe at 2.16 Å (177° apart) and 3 Ba (1 at 2.81, 1 at 3.33 and 1 at 3.61 Å). F2 has 1 Fe at 2.02 Å and 3 Ba (1 at 2.67 and 2 at 2.73 Å). F3 has 1 Fe at 2.06 Å and 3 Ba (2 at 2.66 and 1 at 2.99 Å). F4 has 2 Fe at 1.97 and 2.23 Å (138° apart) and 2 Ba at 2.91 Å. The shortest Fe–Fe distance is 3.91 Å.", "Formation energy: −2.897 eV per atom, from bcc Ba (space group Im-3m), ferromagnetic bcc Fe (space group Im-3m) and F₂ molecules.", "Magnetism: antiferromagnetic, with no net moment. Spins are opposed in all of the Fe–Fe pairs at 3.91 Å and in all at 4.32 Å. The spins form alternating (112) layers, 2.4 Å apart. The pairs that F bridges at over 140° are Fe–F–Fe at 4.32 Å (177°), all opposed. The moments within atomic spheres, whose radii are about 0.4 of each atom's shortest bond and so grow with it, are Fe ±3.29, F2 ±0.05, F3 ±0.05, F4 ±0.04 μB.", "This is the lowest state found from nine collinear starts. On the structure relaxed from parallel spins, rougher runs with fewer k-points give the states these energies in meV per Fe, by the share of Fe–Fe pairs that are opposed: this order (all at 3.92 Å, all at 4.33 Å and half at 6.13 Å), −40; half at 3.92 Å, all at 4.33 Å and half at 6.13 Å, −34; none at 3.92 Å, all at 4.33 Å and half at 6.13 Å, −28; all at 3.92 Å, none at 4.33 Å and none at 6.13 Å, −12.8; parallel, 0. With each relaxed and with the full k-points, this state lies 42 meV per Fe below parallel spins. The list leaves out further states, from −12.7 up.", "Band gap (PBE): 0.54 eV, direct. That is in the zone of the magnetic cell, which is twice as large as the crystal's primitive cell and folds its bands."]}, "run_times": {"this_calculation": ["PBE single point, 13 runs: from 8 s (12 atoms, 72 k-points, light settings) to 45 s (12 atoms, 200 k-points, spin-polarised) on 4 vCPUs (AMD EPYC), summing to 5.5 min.", "PBE single point, 2 runs (24 atoms, spin-polarised): 11 s (50 k-points, light settings) and 23 s (120 k-points) on 16 vCPUs (AMD EPYC).", "PBE relaxation, 2 runs (spin-polarised, 7 steps): 22 s (12 atoms, 135 k-points) and 25 s (24 atoms, 48 k-points) on 16 vCPUs.", "PBE single point with band energies, 2 runs (24 atoms, 120 k-points, spin-polarised): 49 s (bands at 114 k-points) and 59 s (bands at 45 k-points) on 16 vCPUs (AMD EPYC).", "Together these used 73 vCPU-minutes."]}}